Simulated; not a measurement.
{"formula": "KNH2SeO3", "space_group": "P2_1/c", "property": "electric field gradients and quadrupole couplings", "method": {"name": "r²SCAN+rVV10", "program": "dft", "known_error": "In our tests on 74 crystals, 83 quadrupole couplings of various elements lay typically 10% from the measured ones, and within 25% four times in five, though small ones can be far off."}, "notes": ["The gradients are for atoms at rest. Vzz is the tensor's principal value of largest size. A coupling is the size of eQVzz/h, for the isotope's tabulated quadrupole moment Q (Stone, IAEA, INDC(NDS)-0833, 2021). A site's number counts its element's sites in the structure's order.", "Our tests had no ²H, and no ¹⁴N in a molecule. Where water or a CH₃, NH₃ or NH₄ group turns, a measured coupling is an average, and can be far smaller.", "The remaining notes are on the crystal's structure and ground state.", "The gap in r²SCAN+rVV10 is typically 20 to 30% too narrow, by our tests."], "values": {"sites": {"K": {"Vzz_1e21_V_per_m2": 2.02, "asymmetry": 0.74, "isotope": "39K", "quadrupole_coupling_size_MHz": 2.95, "highest_NQR_line_MHz": 1.6}, "N": {"Vzz_1e21_V_per_m2": -8.22, "asymmetry": 0.73, "Vzz_axis": "at 62° to the line to its nearest atom, an H", "isotope": "14N", "quadrupole_coupling_size_MHz": 4.06, "highest_NQR_line_MHz": 3.8}, "H1": {"Vzz_1e21_V_per_m2": 3.02, "asymmetry": 0.13, "isotope": "2H", "quadrupole_coupling_size_MHz": 0.209, "highest_NQR_line_MHz": 0.163}, "H2": {"Vzz_1e21_V_per_m2": 2.95, "asymmetry": 0.14, "isotope": "2H", "quadrupole_coupling_size_MHz": 0.204, "highest_NQR_line_MHz": 0.16}, "Se": {"Vzz_1e21_V_per_m2": -2.36, "asymmetry": 0.29}, "O1": {"Vzz_1e21_V_per_m2": 17.4, "asymmetry": 0.07, "isotope": "17O", "quadrupole_coupling_size_MHz": 10.8, "highest_NQR_line_MHz": 3.22}, "O2": {"Vzz_1e21_V_per_m2": 17.1, "asymmetry": 0.04, "isotope": "17O", "quadrupole_coupling_size_MHz": 10.6, "highest_NQR_line_MHz": 3.18}, "O3": {"Vzz_1e21_V_per_m2": 16.8, "asymmetry": 0.04, "isotope": "17O", "quadrupole_coupling_size_MHz": 10.4, "highest_NQR_line_MHz": 3.12}}}, "structure": {"cell": {"a": 7.827, "b": 7.229, "c": 7.454, "beta": 97.47}, "sites": [["K", "4e", 0.1522, 0.1283, 0.3897], ["N", "4e", 0.4342, 0.733, 0.9054], ["H", "4e", 0.4094, 0.6543, 0.7899], ["H", "4e", 0.4616, 0.1827, 0.1056], ["Se", "4e", 0.2532, 0.6133, 0.4076], ["O", "4e", 0.0857, 0.7479, 0.3998], ["O", "4e", 0.2346, 0.0361, 0.7419], ["O", "4e", 0.2958, -0.0018, 0.1007]], "relaxed_in": "r²SCAN+rVV10", "starting_structure": "a measured one from the Crystallography Open Database"}, "ground_state": {"method": "r²SCAN+rVV10", "program": "dft", "energy_above_hull_meV_per_atom": 237, "magnetic_order": "none"}, "notes_on_the_results": {"notes": ["By Löwdin's projections, N's p orbital along the axis of Vzz holds 1.74 electrons, and the two across it 1.28 each on average. These counts move charge from anions to cations, so they compare only between sites with like neighbours, and to about 0.03 electron. In our tests such counts followed large changes of a gradient, but not always those of about 10%.", "The remaining notes are on the crystal's structure and ground state.", "Its volume ends 5% smaller than in the measured structure from which it began. The calculation leaves out thermal and zero-point expansion."]}, "run_times": {"this_property": ["r²SCAN+rVV10 single point with electric field gradients (32 atoms, 90 k-points): 15 s on 16 vCPUs (AMD EPYC).", "r²SCAN+rVV10 single point (32 atoms, 90 k-points): 20 s on 16 vCPUs (AMD EPYC).", "Together these used 9.3 vCPU-minutes."]}}